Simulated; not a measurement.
{"formula": "K2GdF6", "space_group": "P-62m", "property": "Mössbauer parameters", "of": {"nucleus": "155Gd"}, "method": {"name": "r²SCAN", "program": "dft", "known_error": "In our tests its isomer shifts missed 17 measured ones by 0.02 mm/s on average, of a range of 0.7."}, "notes": ["The parameters are for atoms at rest. Velocities are for the γ ray of 86.5 keV. The coupling is eQVzz, for the ground level's tabulated quadrupole moment Q of +1270 mb (Stone, IAEA, INDC(NDS)-0833, 2021).", "The isomer shift is against a source in SmPd₃, from the density at the nucleus by a straight line that is fitted to the measured shifts of 17 sites. Thirteen of those sites are in closely related silicides, and none is in an oxide. In our tests on three metals, Vzz was 0.4 to 1.6 times the measured one.", "Spin–orbit coupling is left out, which can move the gradients at and beside Gd. In our tests it moved some heavy elements' by next to nothing, and Bi's in Bi₂Se₃ by over half.", "The gradients are those of the magnetic state, whose order, uneven filling of the orbitals or slight distortion can give a site a gradient or an asymmetry that the structure's symmetry forbids.", "A range runs over a site's atoms, which the magnetic state makes differ.", "The remaining notes are on the crystal's structure and ground state.", "r²SCAN can choose the wrong magnetic order, or give one to a crystal that really has none."], "caution": "The crystal's structure or ground state is in some doubt; see the notes after the results.", "values": {"sites": {"Gd": {"isomer_shift_mm_per_s": 0.58, "quadrupole_coupling_mm_per_s": -1.95, "Vzz_1e21_V_per_m2": -4.44, "asymmetry": {"from": 0.06, "to": 0.12}, "Vzz_axis": "at 86° to its shortest bond (to F)"}}}, "structure": {"cell": {"a": 6.609, "c": 3.626}, "sites": [["K", "2c", "1/3", "2/3", 0], ["Gd", "1b", 0, 0, 0.5], ["F", "3f", 0.2299, 0, 0], ["F", "3g", 0.6515, 0, 0.5]], "relaxed_in": "r²SCAN", "starting_structure": "a calculated one from the Alexandria database"}, "ground_state": {"method": "r²SCAN", "program": "dft", "energy_above_hull_meV_per_atom": 57, "magnetic_order": "antiferromagnetic", "kind_of_order_is_decided_in_this_method": false}, "notes_on_the_results": {"notes": ["No hyperfine field is given, since in our tests at Eu and Gd its contact part was 3 to 8 times the whole measured field.", "The remaining notes are on the crystal's structure and ground state.", "Learned potentials relaxed some other structures of this formula and put them higher, and DFT didn't calculate them, so one may still be lower.", "The magnetic order is undecided, since the lowest states are too close to rank with confidence.", "In its magnetic order, a distortion shifts atoms by up to 0.07 Å, which is averaged out in the structure that is given.", "In r²SCAN, a gap as narrow as this crystal's is often half the real one, or less."]}, "run_times": {"this_property": ["r²SCAN single point with electric field gradients, 2 runs (36 atoms, spin-polarised): 4.5 min (120 k-points) and 10 min (192 k-points) on 16 vCPUs (Intel Xeon)."]}}